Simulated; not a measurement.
{"property": "capture of carriers at a defect's level", "host": "α-quartz SiO₂", "formula": "SiO2", "space_group": "P3_221", "defect": "C on a site of O next to Ge on a site of Si", "symbol": "C_O–Ge_Si", "level": "(+1/0)", "method": "Every value is calculated by DFT, and not measured, in our plane-wave PAW DFT code. Each is under its method's name: the screened hybrid HSE06; DD-r²SCAN, which is r²SCAN with a share of 1/ε∞ = 0.417 of unscreened exact exchange; the middle-range hybrid HISS; or plain r²SCAN, whose gap is too narrow. The cell has 144 sites, on r²SCAN's lattice, with one mean-value k-point and smooth cutoffs centred on 510 eV (HSE06 and HISS) and 540 eV (DD-r²SCAN and r²SCAN). Each charge's start came from a search of many sites, shapes and spins in r²SCAN and HSE06, on an earlier build. HSE06 relaxed those starts. To find two states that a downhill path joins, one charge's structure is then given the other charge and relaxed. Each method relaxed both states at those spins, and followed each along the line through the minima, with closed shells kept unpolarised. Lower electronic states were searched for at both minima's structures, and not at the other points. The points take a looser SCF tolerance than the default, which moved a test's energy by under 0.2 meV. Where the carrier leaves its orbital on the defect, the difference of the two curves is extended as a straight line. Levels have Kumagai and Oba's correction (Phys. Rev. B 89, 195205), and count from that method's own band edges. The ions beyond the cell are added, as a second vibration that a point charge displaces, to the relaxation energies, Huang–Rhys factors, light, barriers and cross-sections. Cross-sections follow Alkauskas, Yan and Van de Walle (Phys. Rev. B 90, 075202), on each method's anharmonic curves. All take HSE06's electron–phonon coupling with the bands within 26 meV of the edge, uncorrected for the cell's charge, and a point charge's Sommerfeld factor at HSE06's harmonic mean mass. That analysis is by our own code. There is no spin–orbit coupling, dispersion term, vibrational entropy or narrowing of the gap by vibrations.", "lab_check": {"result": "This kind missed most of the marks that were set before it was compared with measurements. Only its levels passed. The figures are HSE06's, mostly for Si, Ge and GaN, and no gate oxide or silicon nitride was checked.", "levels": "Passed in HSE06 and DD-r²SCAN, and missed in the other two. 55 of 57 were found, and missed by 0.13 eV on average (10% of the gap), and by up to 0.67. DD-r²SCAN's missed by 0.13, HISS's by 0.18 and r²SCAN's by 0.28. Differences within a host missed by 0.14 eV, which is 90% of their mean size, though those over 0.2 eV had the right sign in 93% of pairs. The only three in oxides (Ga₂O₃ and ZnO) were all about 0.4 eV too shallow (34 to 71% of their depth). HSE06's gaps of GaN and AlN are 8% too narrow, and the other hybrids' 5 to 16% too wide. Oxides' gaps may be further off.", "relaxation_energies": "Missed. 20 were too large by 0.17 eV on average (53% of the measured mean), as an offset and not a factor, and the other hybrids' were larger still. In GaN about 0.07 eV of that comes from how the measured ones are defined. Changes within a host were good to 28%, and those over 0.1 eV had the right sign in 96% of pairs. Ten phonon energies were 37% too low, largely as they leave out the ions beyond the cell.", "light": "Missed. All 16 energies were too low, by 0.45 eV on average (17%; DD-r²SCAN's missed by 12% and HISS's by 11%) and by up to 1.3 in ZnO, though changes over 0.2 eV within a host all had the right sign. Ten widths in GaN were within 11% on average, but their order was unreliable.", "cross_sections": "Missed badly. 30 of 44 got a value. The 16 that release under three times their relaxation energy were off by a median factor of 10, and by up to 10⁵. The other 14 were off by a median factor of about 6,000, and by up to 10¹⁰ or more, nearly all too low, as were all 7 at attractive centres.", "barriers": "Missed. The cross-sections' own had a value for only 11, which missed by 0.02 eV on average, or as much as their size. Of the 16 classical barriers on the curves, 8 were under 0.1 eV, and the rest were 0.12 to 2.3 eV. So a high barrier or a small cross-section here doesn't show that the real capture is slow."}, "known_error": "A random sample, of 69 levels of 25 defects, was repeated in HSE06 in a cell about twice as large, at one k-point. In gaps over 2 eV the levels moved by 0.3% of the gap on average, the relaxation energies by 1.5% of their mean and the barriers by 5% of theirs. In narrower gaps those were 1.3%, 7% and 27%, the last mostly in a few cases. Cross-sections typically moved under twofold, but at worst by over 10⁵ (in Ge). By the later, fuller set of those repeats, about one in nine distances between the minima, and one in seven Huang–Rhys factors, moved by 10% or more. Searching 26 crossings in all coordinates changed their barriers by about 20% of their mean, and lowered 5 by over 0.1 eV. In a small cell, VASP's HSE06 repeated 172 sums of the two relaxation energies to 0.3% of their mean in the wider gaps, and to 0.5% in the narrower. In one more it ended in another electronic state, and was 55% higher. A barrier that rests on an extended curve is rough. Searching 61 defects again, with three times the random moves, found a lower state at 7 of their 183 stable charges (4%).", "definitions": "Q is the mass-weighted distance along the straight line from the higher charge's minimum (x = 0) to the lower's (x = 1). A charge's relaxation energy is its energy at the other's structure above its own minimum. Its phonon energy is from the cell's curvature along Q about that minimum, and its Huang–Rhys factor counts the phonons in its relaxation. A barrier on the curves is the least classical energy at which the two states meet, with the carrier at its band's edge. Tunnelling or a crossing off the line can make a real activation energy far lower, and a repulsive centre's field adds to it. Marcus's is (released − λ)²/4λ, for the mean relaxation energy λ, where the two are within twofold. A capture is inverted if it releases more than the final charge's relaxation energy. Light's energies are vertical ones, between the level and that band's edge. They're given where they lie in the gap and both charges keep the carrier on the defect, and don't show that it glows. A width is at half height, for a Gaussian. It takes one vibration along the line for all those in the cell, and so is narrower than they would give wherever soft and stiff ones both take part. A cross-section is for direct capture by many phonons alone, into one final structure, and is the coefficient over √(3kT/m), with the density-of-states mass. It leaves out capture through excited or hydrogen-like states, other vibrations, Auger capture and light, so a real one can be far larger. The carrier is taken to be in its band, though many oxides trap holes by themselves. A host's atom between the sites, with an empty site beside it, has sometimes just swung aside by about 1 Å, with its bonds whole. A small v is a vacancy.", "notes_with_values_in_HSE06_unless_they_name_another_method": ["Some of these results are doubtful; see the notes after them."], "band_gap_eV": {"HSE06": 7.82, "DD-r²SCAN": 10.58, "HISS": 8.97, "r²SCAN": 6.61}, "level_above_valence_band_eV": {"HSE06": 1.14, "DD-r²SCAN": 2.57, "HISS": 1.67, "r²SCAN": 0.34}, "distance_between_the_minima_u½Å": {"HSE06": 3.0, "DD-r²SCAN": 2.7, "HISS": 2.7, "r²SCAN": 2.86}, "longest_move_of_an_atom_Å": {"HSE06": 0.3, "DD-r²SCAN": 0.25, "HISS": 0.25, "r²SCAN": 0.27}, "part_of_each_relaxation_energy_from_ions_beyond_the_cell_eV": 0.33, "states": [{"charge": 1, "net_spin_μB": 1, "structure_in_HSE06": "One Ge lies 0.32 Å from a 4-fold site of Si, with 3 O at 1.70 to 1.72 Å and 1 C at 1.96 Å. One C lies on a 2-fold site of O, with 1 Si at 1.86 Å and 1 Ge at 1.96 Å. Those two atoms are 1.96 Å apart.", "relaxation_is_a_rough_one_from_an_extended_curve_in": "r²SCAN", "relaxation_energy_eV": {"HSE06": 1.07, "DD-r²SCAN": 1.24, "HISS": 1.21, "r²SCAN": 0.92}, "phonon_energy_meV": {"HSE06": 26, "DD-r²SCAN": 31, "HISS": 31, "r²SCAN": 24}, "Huang_Rhys_factor": {"HSE06": 31.0, "DD-r²SCAN": 31.0, "HISS": 31.0, "r²SCAN": 27.0}}, {"charge": 0, "net_spin_μB": 2, "structure_in_HSE06": "One Ge lies on a 4-fold site of Si, with 3 O at 1.73 to 1.74 Å and 1 C at 1.86 Å. One C lies on a 2-fold site of O, with 1 Si at 1.80 Å and 1 Ge at 1.86 Å. Those two atoms are 1.86 Å apart.", "relaxation_energy_eV": {"HSE06": 1.38, "DD-r²SCAN": 1.43, "HISS": 1.41, "r²SCAN": 1.19}, "phonon_energy_meV": {"HSE06": 32, "DD-r²SCAN": 37, "HISS": 37, "r²SCAN": 30}, "Huang_Rhys_factor": {"HSE06": 35.0, "DD-r²SCAN": 32.0, "HISS": 32.0, "r²SCAN": 31.0}}], "electron_capture": {"reaction": "C_O–Ge_Si(+1) + e⁻ → C_O–Ge_Si(0)", "centre": "attractive", "energy_released_eV": {"HSE06": 6.68, "DD-r²SCAN": 8.01, "HISS": 7.3, "r²SCAN": 6.27}, "barrier_on_the_curves_eV": {"HSE06": "over 2.5", "DD-r²SCAN": "over 2.5", "HISS": "over 2.5", "r²SCAN": "over 2.5"}, "Marcus's_barrier_eV": {"HSE06": "over 2.5", "DD-r²SCAN": "over 2.5", "HISS": "over 2.5", "r²SCAN": "over 2.5"}, "emitted_light_eV": {"HSE06": 5.31, "DD-r²SCAN": 6.58, "HISS": 5.89, "r²SCAN": 5.07}, "its_width_at_0_K_eV": {"HSE06": 0.66, "DD-r²SCAN": 0.67, "HISS": 0.67, "r²SCAN": 0.63}, "absorbed_light_that_frees_the_carrier_eV": {"HSE06": 7.75, "DD-r²SCAN": 9.24, "HISS": 8.51}, "doubts_on_the_cross_section": "In HSE06 the capture releases over three times its relaxation energy, where one vibration gives far too little, and other routes usually take over. An attractive centre often captures much faster through its hydrogen-like states.", "direct_multiphonon_cross_section_at_300_K_cm²": {"HSE06": "under 1e-24", "DD-r²SCAN": "under 1e-24", "HISS": "under 1e-24", "r²SCAN": "under 1e-24"}, "in_HSE06": {"coupling_eV_per_u½Å": 0.0084, "coupling_taken_at": "C_O–Ge_Si(0)", "Sommerfeld_factor_at_300_K": 25.0}}, "hole_capture": {"reaction": "C_O–Ge_Si(0) + h⁺ → C_O–Ge_Si(+1)", "centre": "neutral", "energy_released_eV": {"HSE06": 1.14, "DD-r²SCAN": 2.57, "HISS": 1.67, "r²SCAN": 0.34}, "barrier_rests_on_an_extended_curve_in": "HSE06 and r²SCAN", "barrier_on_the_curves_eV": {"HSE06": 0.0, "HISS": 0.06}, "Marcus's_barrier_eV": {"HSE06": 0.0, "DD-r²SCAN": 0.29, "HISS": 0.03, "r²SCAN": 0.12}, "emitted_light_eV": {"HSE06": 0.07, "DD-r²SCAN": 1.34, "HISS": 0.46}, "its_width_at_0_K_eV": {"DD-r²SCAN": 0.61}, "absorbed_light_that_frees_the_carrier_eV": {"HSE06": 2.52, "DD-r²SCAN": 4.01, "HISS": 3.08, "r²SCAN": 1.53}, "doubts_on_the_cross_section": "The coupling along the line is very weak, as it is where symmetry forbids it, so other vibrations, or a band just past the edge, may carry the capture.", "direct_multiphonon_cross_section_at_300_K_cm²": {"HSE06": 3.2e-16, "DD-r²SCAN": 9.6e-20, "HISS": 8e-17, "r²SCAN": 1.2e-17}, "its_range_among_the_hybrids_in_decades": 3.5, "in_HSE06": {"coupling_eV_per_u½Å": 0.0028, "coupling_taken_at": "C_O–Ge_Si(+1)", "Sommerfeld_factor_at_300_K": 1.0, "coefficient_at_300_K_cm³_per_s": 1.9e-09, "cross_section_cm²": {"150 K": 4.8e-16, "450 K": 2.5e-16}, "its_activation_energy_near_300_K_eV": -0.02}}, "agreement_between_methods": {"the_level_lies": {"in the gap's lower half": "HSE06, DD-r²SCAN, HISS and r²SCAN"}, "the_lower_barrier_on_the_curves_is": {"the hole's": "HSE06, DD-r²SCAN, HISS and r²SCAN"}, "the_electron's_capture_is": {"inverted": "HSE06, DD-r²SCAN, HISS and r²SCAN"}, "the_hole's_capture_is": {"inverted": "HSE06, DD-r²SCAN and HISS", "not inverted": "r²SCAN"}, "range_of_λ_among_the_hybrids_as_percent_of_its_mean": 9}, "atoms_in_HSE06": {"orbital_that_takes_the_carrier": "By Löwdin's projections at x = 0.5 and one k-point, which can make like atoms differ, it has 79% on C1 (mostly p) and 6% on O4 (mostly p), and 0% on the half of the atoms that is furthest from the defect.", "bonds_and_near_distances_that_change_most_Å_from_+1_to_0": ["Ge1–C1 1.960 → 1.857", "Si1–C1 1.859 → 1.795", "Ge1–O1 1.702 → 1.735", "Si2–O3 1.634 → 1.604", "O5–Si1 1.573 → 1.603", "O2–Ge1 1.707 → 1.735"], "columns": "atom | place at x = 0, in Å from the defect's middle | move to x = 1, in Å | moments at x = 0 and 1, in μB | Bader charges likewise", "nearest_atoms": ["Ge1 | 0.00 0.72 0.66 | -0.04 -0.12 -0.04 | 0.06 0.15 | 2.48 2.42", "C1 | 0.00 -0.72 -0.66 | -0.02 0.02 -0.04 | 0.79 1.45 | -0.66 -1.18", "O1 | -0.55 2.16 -0.07 | -0.08 -0.04 0.09 | 0.00 0.01 | -1.47 -1.50", "O2 | 1.60 0.88 1.23 | -0.05 -0.01 0.02 | 0.03 0.03 | -1.46 -1.50", "O3 | -1.02 -0.10 1.79 | 0.02 0.12 0.17 | -0.01 0.01 | -1.45 -1.50", "Si1 | 1.06 -2.10 -1.33 | 0.00 0.13 -0.03 | 0.06 0.16 | 3.29 3.27", "O4 | 1.80 -1.14 -2.37 | 0.18 -0.18 -0.15 | -0.01 0.03 | -1.60 -1.67", "O5 | 0.14 -3.20 -1.96 | 0.00 0.05 0.02 | 0.00 0.01 | -1.67 -1.68", "Si2 | -2.52 0.15 2.40 | -0.01 0.06 0.04 | 0.00 0.00 | 3.35 3.34"]}, "curves_in_HSE06": {"columns": "x | Q in u½Å | the cell's energy in eV above its own minimum, of C_O–Ge_Si(+1) | of C_O–Ge_Si(0). Brackets mark a point that the curve leaves out, as one charge's electrons are changing their state there or before it, and a dash one that wasn't obtained.", "points": ["-1.75 | -5.24 | 2.608 | 7.595", "-1.31 | -3.92 | 1.413 | 5.386", "-0.88 | -2.63 | 0.614 | 3.577", "-0.43 | -1.31 | 0.146 | 2.112", "0.00 | 0.00 | 0.000 | 1.045", "0.25 | 0.75 | 0.046 | 0.596", "0.50 | 1.50 | 0.185 | 0.270", "0.75 | 2.25 | 0.414 | 0.069", "1.00 | 3.00 | 0.737 | 0.000", "1.36 | 4.08 | (1.329) | 0.149", "1.71 | 5.15 | (1.982) | 0.610", "2.07 | 6.22 | – | 1.406", "2.44 | 7.34 | – | 2.600"]}, "host_crystal": {"primitive_cell_Å": ["4.9192 0.0000 0.0000", "-2.4596 4.2602 0.0000", "0.0000 0.0000 5.4160"], "supercell_matrix": [[-2, 1, 0], [-2, -3, 0], [2, 1, 2]], "nearest_image_Å": 13, "means_over_directions_in_r²SCAN": {"optical_permittivity": 2.4, "static_permittivity": 4.5, "mean_longitudinal_optical_phonon_meV": 124}, "masses_of_one_band_and_valley_in_HSE06": {"electron": {"density_of_states": 0.49, "harmonic_mean": 0.49}, "hole": {"density_of_states": 4.2, "harmonic_mean": 3.0}}}, "notes_on_the_results": {"notes_with_values_in_HSE06_unless_they_name_another_method": ["This C_O–Ge_Si(+1) lies 1.40 eV above the lowest that was found at that charge, and so is metastable. The level between the two charges' lowest states is at 2.54 eV from the valence band's edge.", "C_O–Ge_Si(+1) is never the lowest charge (a negative U), by at least 0.10 eV: +2 and 0 are equal at 2.64 eV from the valence band's edge.", "A level that involves a strongly relaxed state can depend on the cell. "]}, "run_times": ["HSE06 relaxation and search for lower electronic states in our DFT code, 4 runs (144 atoms): 20 to 37 s each on one H100.", "HSE06 in our DFT code: both charges' relaxations, the points of both curves, and the searches for lower electronic states (144 atoms): 181 s on one H100.", "HSE06 relaxation of the perfect supercell, and band edges in the primitive cell, in our DFT code (144 atoms): 15 s on one H200.", "HSE06 electron–phonon couplings with the band edges in our DFT code (144 atoms): 136 s on one H100.", "DD-r²SCAN in our DFT code: both charges' relaxations, the points of both curves, and the searches for lower electronic states (144 atoms): 304 s on one H100.", "DD-r²SCAN relaxation of the perfect supercell, and band edges in the primitive cell, in our DFT code (144 atoms): 14 s on one H200.", "HISS in our DFT code: both charges' relaxations, the points of both curves, and the searches for lower electronic states (144 atoms): 272 s on one H100.", "HISS relaxation of the perfect supercell, and band edges in the primitive cell, in our DFT code (144 atoms): 24 s on one H200.", "r²SCAN in our DFT code: both charges' relaxations, the points of both curves, and the searches for lower electronic states (144 atoms): 841 s on 32 vCPUs (AMD EPYC 9755).", "r²SCAN relaxation of the perfect supercell, and band edges in the primitive cell, in our DFT code (144 atoms): 10 s on 32 vCPUs (AMD EPYC)."]}